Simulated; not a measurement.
{"formula": "LaTi2O5", "space_group": "Pmmn", "property": "band gap", "method": {"name": "HSE06, without phonons or spin–orbit coupling", "program": "dft", "known_error": "In our tests on seven magnetic oxides of Ti or V, HSE06's gap was 0.9 to 2.2 eV wider than the measured one."}, "notes": ["Those differ slightly, which adds to the error of any difference between the runs, and can by itself fail a check.", "Whether the gap is direct is judged in the zone of the magnetic cell, which is twice as large as the crystal's primitive cell and folds its bands.", "HSE06 can hold up moments and open a false gap in a compound that is really a metal, as many with one d electron or a mixed valence are.", "The remaining notes are on the crystal's structure and ground state.", "r²SCAN+U can choose the wrong magnetic order, or give one to a crystal that really has none.", "A U can give moments to a compound with one d electron that really has none, as it does the metal SrVO₃, and VO₂, whose ions really pair."], "caution": "Some of these results are doubtful; see the notes after them.", "values": {"band_gap_eV": 0.56, "gap_type": "indirect, but nearly direct", "least_direct_gap_eV": 0.59, "sizes_of_the_largest_moments_within_atomic_spheres_μB": {"Ti": 0.47}}, "structure": {"origin_choice": 2, "cell": {"a": 3.753, "b": 11.694, "c": 4.918}, "sites": [["La", "2a", 0.25, 0.25, 0.1422], ["Ti", "4e", 0.25, 0.5931, 0.389], ["O", "2b", 0.25, 0.75, 0.5261], ["O", "4e", 0.25, 0.0783, 0.4719], ["O", "4e", 0.25, 0.6258, 0.0365]], "relaxed_in": "r²SCAN+U (U = 1.4 eV on Ti)", "starting_structure": "a calculated one from the Alexandria database"}, "ground_state": {"method": "r²SCAN+U", "program": "dft", "energy_above_hull_meV_per_atom": 78, "band_gap_eV": 0.0, "magnetic_order": "antiferromagnetic"}, "notes_on_the_results": {"notes": ["HSE06's state is the lower of two that were found with the d or f orbitals filled differently, by 1 meV per atom.", "The structure was relaxed as a metal's, since r²SCAN+U leaves it no gap.", "The remaining notes are on the crystal's structure and ground state.", "The crystal lies 78 meV per atom above another structure of this formula, one built by analogy with a form of LaMn₂O₅, in space group Pba2.", "The crystal comes out as a metal with its U, which suits insulators: a U favours moments, and an order of charges or orbitals that would open a gap can be missed."]}, "run_times": {"this_property": ["HSE06 single point with band energies (32 atoms, 40 k-points, bands at 4 k-points, spin-polarised): 61 s on 32 vCPUs (AMD EPYC).", "PBEsol+U single point (32 atoms, 8 k-points, spin-polarised): 17 s on 4 vCPUs (AMD EPYC).", "PBEsol+U search for the lowest filling of the orbitals (32 atoms, 8 k-points, spin-polarised, light settings): 4.8 min on 4 vCPUs (AMD EPYC).", "PBEsol+U single point (32 atoms, 8 k-points, spin-polarised): 16 s on 4 vCPUs (AMD EPYC).", "HSE06 single point with band energies, 2 runs (32 atoms, 40 k-points, spin-polarised): 15 min (bands at 4 k-points) and 16 min (bands at 8 k-points) on 32 vCPUs (AMD EPYC).", "Together these used 17 vCPU-hours."]}}